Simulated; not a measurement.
{"formula": "Ba4SrFe5O15", "space_group": "P4/mmm", "property": "electric field gradients and quadrupole couplings", "method": {"name": "r²SCAN+U (U = 2.5 eV on Fe)", "program": "dft", "known_error": "In our tests on 74 crystals, none a known magnet or with a U, 83 quadrupole couplings lay typically 10% from the measured ones, but small ones can be far off, and in four salts with nearly degenerate d orbitals Fe's Mössbauer splittings were mostly 1.6 to 3 times too large."}, "notes": ["The gradients are for atoms at rest. Vzz is the tensor's principal value of largest size. A coupling is the size of eQVzz/h, for the isotope's tabulated quadrupole moment Q (Stone, IAEA, INDC(NDS)-0833, 2021). A site's number counts its element's sites in the structure's order.", "The gradients are those of the magnetic state, whose order, uneven filling of the orbitals or slight distortion can give a site a gradient or an asymmetry that the structure's symmetry forbids. Where it makes a site's atoms differ, the largest is given. An NQR line leaves out the hyperfine field of that order, which would split it.", "The remaining notes are on the crystal's structure and ground state.", "r²SCAN+U can choose the wrong magnetic order, or give one to a crystal that really has none."], "caution": "The crystal's structure or ground state is in some doubt; see the notes after the results.", "structure": {"cell": {"a": 3.94, "c": 19.703}, "sites": [["Ba", "2g", 0, 0, 0.1965], ["Ba", "2g", 0, 0, 0.3992], ["Sr", "1a", 0, 0, 0], ["Fe", "1d", 0.5, 0.5, 0.5], ["Fe", "2h", 0.5, 0.5, 0.0967], ["Fe", "2h", 0.5, 0.5, 0.2983], ["O", "1c", 0.5, 0.5, 0], ["O", "2e", 0, 0.5, 0.5], ["O", "2h", 0.5, 0.5, 0.1944], ["O", "2h", 0.5, 0.5, 0.4003], ["O", "4i", 0, 0.5, 0.094], ["O", "4i", 0, 0.5, 0.2975]], "relaxed_in": "r²SCAN+U (U = 2.5 eV on Fe)", "starting_structure": "a calculated one from the Materials Project"}, "values": {"sites": {"Ba1": {"Vzz_1e21_V_per_m2": 0.25, "asymmetry": 0.0, "isotope": "137Ba", "quadrupole_coupling_size_MHz": 1.44, "highest_NQR_line_MHz": 0.722}, "Ba2": {"Vzz_1e21_V_per_m2": 0.09, "asymmetry": 0.0, "isotope": "137Ba", "quadrupole_coupling_size_MHz": 0.526, "highest_NQR_line_MHz": 0.263}, "Sr": {"Vzz_1e21_V_per_m2": -0.42, "asymmetry": 0.0, "isotope": "87Sr", "quadrupole_coupling_size_MHz": 3.09, "highest_NQR_line_MHz": 0.515}, "Fe1": {"Vzz_1e21_V_per_m2": null}, "Fe2": {"Vzz_1e21_V_per_m2": -2.2, "asymmetry": 0.0}, "Fe3": {"Vzz_1e21_V_per_m2": 1.96, "asymmetry": 0.0}, "O1": {"Vzz_1e21_V_per_m2": 13.2, "asymmetry": 0.0, "Vzz_axis": "along c (towards a neighbouring Fe)", "isotope": "17O", "quadrupole_coupling_size_MHz": 8.18, "highest_NQR_line_MHz": 2.45}, "O2": {"Vzz_1e21_V_per_m2": 13.9, "asymmetry": 0.02, "Vzz_axis": "at right angles to c (towards a neighbouring Fe)", "isotope": "17O", "quadrupole_coupling_size_MHz": 8.63, "highest_NQR_line_MHz": 2.59}, "O3": {"Vzz_1e21_V_per_m2": 13.4, "asymmetry": 0.0, "Vzz_axis": "along c (towards a neighbouring Fe)", "isotope": "17O", "quadrupole_coupling_size_MHz": 8.29, "highest_NQR_line_MHz": 2.49}, "O4": {"Vzz_1e21_V_per_m2": 13.4, "asymmetry": 0.0, "Vzz_axis": "along c (towards a neighbouring Fe)", "isotope": "17O", "quadrupole_coupling_size_MHz": 8.31, "highest_NQR_line_MHz": 2.49}, "O5": {"Vzz_1e21_V_per_m2": 14.0, "asymmetry": 0.05, "Vzz_axis": "at right angles to c (towards a neighbouring Fe)", "isotope": "17O", "quadrupole_coupling_size_MHz": 8.69, "highest_NQR_line_MHz": 2.61}, "O6": {"Vzz_1e21_V_per_m2": 12.9, "asymmetry": 0.07, "Vzz_axis": "at right angles to c (towards a neighbouring Fe)", "isotope": "17O", "quadrupole_coupling_size_MHz": 7.98, "highest_NQR_line_MHz": 2.39}}}, "ground_state": {"method": "r²SCAN+U", "program": "dft", "energy_above_hull_meV_per_atom": 39, "magnetic_order": "ferromagnetic"}, "notes_on_the_results": {"notes": ["In 10²¹ V/m², Vzz comes out as −0.3 (asymmetry 0.00) at Fe1. That isn't given as a value, since it changes much with the k-points.", "By Löwdin's projections, O2's p orbital along the axis of Vzz holds 1.47 electrons, and the two across it 1.75 each on average; O4's p orbital along the axis of Vzz holds 1.48 electrons, and the two across it 1.74 each on average; O5's p orbital along the axis of Vzz holds 1.46 electrons, and the two across it 1.75 each on average. These counts move charge from anions to cations, so they compare only between sites with like neighbours, and to about 0.03 electron. In our tests such counts followed large changes of a gradient, but not always those of about 10%.", "At Ba1, Ba2, Sr, Fe2 and Fe3, a coarser mesh of k-points may change the gradient by up to a quarter, or by 0.04 × 10²¹ V/m² where it is small.", "The remaining notes are on the crystal's structure and ground state.", "The Fe ions lie on a symmetry axis and, by a rough count from the net moment, may have their d level partly filled, and no run started from a Jahn–Teller distortion that alternates from ion to ion. So r²SCAN+U could have missed a gap that needs such a distortion, or an order of the orbitals or charges.", "The electrons with a U may settle in several states, and this is the lowest that a search found in this cell.", "The crystal comes out as a metal with its U, which suits insulators: a U favours moments, and an order of charges or orbitals that would open a gap can be missed."]}, "run_times": {"this_property": ["r²SCAN+U single point with electric field gradients, 2 runs (25 atoms, spin-polarised): 43 s (256 k-points) and 49 s (324 k-points) on 16 vCPUs (AMD EPYC).", "r²SCAN+U single point (25 atoms, 324 k-points, spin-polarised): 62 s on 16 vCPUs (AMD EPYC).", "Together these used 41 vCPU-minutes."]}}